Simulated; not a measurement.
{"molecule": "In(OMe)3", "what": "The cross section and rate for the ionisation of trimethoxoindium by electrons, with its polarisability, in the gas", "formula": "C3H9InO3", "ligands": {"OMe": "methoxo"}, "about": "Each species is calculated as one molecule in vacuum, in its lowest form found. Molecules are chosen to fill series, and some have never been made.", "series": ["The ions of M(OMe)3, in the gas", "The ions of In(OMe)2X, in the gas", "The ions of InX3, in the gas", "The ions of InH₃₋ₙ(OMe)ₙ, in the gas", "The ions of InMe₃₋ₙ(OMe)ₙ, in the gas", "The ions of InCl₃₋ₙ(OMe)ₙ, in the gas", "The ions of In(OMe)ₙ, in the gas"], "method": {"structure": "The lowest form found of the neutral, a singlet, from starts that the learned potential OrbMol-v2 proposed. It was relaxed in ωB97X-D3(BJ), in PySCF.", "cross_section": "The binary-encounter-Bethe (BEB) model of Kim and Rudd (Phys. Rev. A 50, 3954), a formula with no fitted constant, on the binding and kinetic energies of Hartree–Fock orbitals from PySCF 2.15.1. Those are in def2-TZVP. The level with the largest share (87%) of the orbital that ωB97X-D3(BJ)'s ion lacks is moved to ωB97M-V's vertical ionisation energy, as is any that lies above that, and the others keep Hartree–Fock's energies, which are often too deep. The rates depend strongly on those levels, so they're rougher than the peak. It's the total over all the ions that a collision gives, but leaves out excitation followed by autoionisation. Orbitals of like energies are listed together. Atoms beyond Ne have that basis uncontracted, and SBKJC core potentials, after Huo and Kim (Chem. Phys. Lett. 319, 576). Ionisation from those cores is left out.", "on_G₀W₀'s_levels": "The same sum, on ωB97X-D3(BJ)'s orbitals in that basis, with their binding energies from PySCF's G₀W₀ (density-fitted, by analytic continuation), and with no level moved. Each estimates a band of the photoelectron spectrum, without spin–orbit coupling, though beyond about 20 eV a real band often breaks up into satellites. Levels that DFT puts deeper than 40 eV only keep DFT's energies, and are marked so. A level's make-up is Löwdin's, in the free atoms' orbitals.", "dipole_and_polarisability": "ωB97M-V without its VV10 term, in PySCF, with all electrons in x2c-TZVPPall and diffuse functions. The polarisability is the electronic part alone, from the dipole in small static fields."}, "checks_against_measurements": ["On 13 measured peak cross sections of main-group molecules (etchants, CO2 and halides of Si, Ga, Ge and Sn), BEB on Hartree–Fock's levels is off by a mean of 1.54 Å² (20.6%), and it misses the limits that were set beforehand (20% in values, 50% in their differences, and 85% of those with the right sign). Its mean signed error is -9.8%, and its largest is 3.71 Å². Its differences between related molecules are 38% off, and 10 of the 11 that are clearly not zero have the right sign. On those 13, BEB on G₀W₀'s levels is off by 22.7%, and misses the limits too. On 7 more (alcohols, oxides of nitrogen and C2H2), which are too few to judge, the two are off by 12.5% and 20.6%, or 16.1% and 19.5% with a rough value for SiMe4.", "The rates, and the cross sections away from the peak, aren't checked.", "On 240 measured photoelectron bands up to 20 eV, of 50 small closed-shell molecules with no metal (matched in order), G₀W₀ is off by a mean of 0.24 eV (1.6%) and at most 1.0 eV, which passes the limit of 3% that was set beforehand. On 58 measured first bands of closed shells, many with heavy atoms, G₀W₀ is off by a mean of 0.15 eV (1.3%) and at most 0.5 eV, which passes the limit of 3% that was set beforehand. Radicals' aren't checked.", "On 16 measured polarisabilities (of hydrides, halides, three metallocenes and OsO4), ωB97M-V is off by a mean of 0.31 Å³ (3.6%), which passes the limit of 6% that was set beforehand, as do its trends. It had no case like this one, so this counts as unchecked."], "vertical_ionisation_energy_eV": {"ωB97M-V": 9.94, "PBE0-D3(BJ)": 9.41, "r²SCAN-D4": 8.93, "B2GP-PLYP-D3(BJ)": 10.02, "CCSD(T)": 10.06}, "Hartree–Fock_orbitals_[binding_eV,kinetic_eV,electrons]": [[11.6, 54.9, 8, "moved to the ionisation energy"], [12.0, 49.3, 2], [12.7, 47.1, 2], [15.5, 51.7, 4], [15.8, 43.9, 2], [16.5, 34.5, 10], [17.5, 39.5, 2], [24.2, 46.1, 6], [28.6, 118.4, 10], [35.6, 70.2, 6], [97.9, 89.5, 6], [145.1, 59.6, 2], [306.6, 436.1, 6], [558.7, 794.5, 6]], "BEB_cross_section_Å²": {"10 eV": 0.0205, "12 eV": 0.791, "15 eV": 2.24, "20 eV": 5.42, "30 eV": 10.6, "50 eV": 15.6, "70 eV": 17.2, "100 eV": 17.3, "200 eV": 14.5, "500 eV": 8.92, "1000 eV": 5.52}, "its_peak": {"eV": 86, "Å²": 17.4}, "BEB_rate_coefficient_for_Maxwellian_electrons_m³_per_s": {"kT = 2 eV": {"value": 4e-16, "with_the_methods'_highest_and_lowest_ionisation_energies": [3.7e-16, 7.2e-16]}, "kT = 3 eV": {"value": 3.1e-15, "with_the_methods'_highest_and_lowest_ionisation_energies": [3e-15, 4.7e-15]}, "kT = 5 eV": {"value": 2e-14, "with_the_methods'_highest_and_lowest_ionisation_energies": [2e-14, 2.6e-14]}, "kT = 10 eV": {"value": 1.1e-13, "with_the_methods'_highest_and_lowest_ionisation_energies": [1.1e-13, 1.2e-13]}}, "on_G₀W₀'s_levels": {"G₀W₀_levels_[binding_eV,kinetic_eV,electrons,make-up]": [[10.3, 58.3, 8, "74% O 2p"], [10.7, 50.8, 2, "65% O 2p"], [11.6, 50.4, 2, "54% O 2p"], [14.4, 52.5, 4, "49% O 2p, 29% C 2p"], [14.7, 41.4, 2, "39% C 2p, 35% O 2p"], [15.3, 32.0, 6, "50% C 2p, 26% H 1s"], [15.4, 36.5, 4, "43% C 2p, 31% O 2p"], [16.2, 40.5, 2, "42% O 2p, 26% C 2p"], [21.7, 49.8, 6, "34% C 2s, 32% H 1s"], [25.1, 115.4, 10, "92% In 4d"], [30.2, 70.5, 6, "64% O 2s"], [85.6, 89.8, 6, "100% In 4p", "DFT's"], [128.7, 60.4, 2, "99% In 4s", "DFT's"], [280.6, 435.6, 6, "99% C 1s", "DFT's"], [522.5, 793.9, 6, "100% O 1s", "DFT's"]], "BEB_cross_section_Å²": {"12 eV": 0.701, "15 eV": 2.23, "20 eV": 6.02, "30 eV": 11.7, "50 eV": 17.2, "70 eV": 18.7, "100 eV": 18.8, "200 eV": 15.7, "500 eV": 9.62, "1000 eV": 5.95}, "its_peak": {"eV": 84, "Å²": 18.9}, "BEB_rate_coefficient_for_Maxwellian_electrons_m³_per_s": {"kT = 2 eV": 3.8e-16, "kT = 3 eV": 3.2e-15, "kT = 5 eV": 2.2e-14, "kT = 10 eV": 1.2e-13}, "agreement": "Its first level, at 10.22 eV, is 3% above ωB97M-V's vertical ionisation energy. Its peak is 9% above that on Hartree–Fock's levels, and its rate at kT = 3 eV is 2% above theirs."}, "in_ωB97M-V": {"dipole_moment_D": 0.02, "mean_polarisability_Å³": 12.7}, "atoms_in_ωB97X-D3(BJ)_Å": "In 0.000 0.000 0.000; C 1.514 0.099 -2.520; O 0.337 0.535 -1.863; H 1.500 0.486 -3.554; H 2.433 0.473 -2.033; H 1.587 -1.003 -2.573; C -2.538 1.466 0.243; O -1.613 0.639 0.928; H -3.042 0.935 -0.586; H -2.068 2.375 -0.176; H -3.314 1.787 0.959; C 1.035 -1.544 2.280; O 1.283 -1.160 0.938; H 1.888 -2.150 2.632; H 0.120 -2.156 2.381; H 0.936 -0.676 2.958", "run_times": ["ωB97X-D3(BJ) relaxations of a neutral species, with its vibrations, and its single points in four functionals and with spin–orbit coupling, and its ions at that structure, its Hartree–Fock orbitals and its dipole in small fields, in PySCF (16 atoms): 801 s on 8 vCPUs (AMD EPYC).", "ωB97X-D3(BJ) single points of a neutral and its cation, with the neutral's Hartree–Fock orbitals and G0W0 levels, in PySCF (16 atoms): 112 s on 8 vCPUs (Intel Xeon)."]}